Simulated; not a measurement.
{"material": "amorphous Si₃N₄", "defect": "Sn in place of Si", "method": "These results are calculated by density functional theory, in the hybrid HSE06 unless a key names another functional. The film is modelled by 6 periodic cells, with no surface, which were chosen from 32 for a low energy, a wide gap and few dangling bonds. First learned NEP potentials quenched them from the melt at about 20 K/ps and a chosen density, with springs against gas molecules, and the learned PET-MAD-S 1.6 annealed those. r²SCAN then aged each by keeping whichever of over 100 local disturbances lowered it, and r²SCAN+rVV10 relaxed it to zero stress. Plain r²SCAN then relaxed its atoms once more. Each site is a random Si atom of a cell. The film only relaxes about the defect, and isn't melted or annealed with it, so an impurity that was there during growth may be bonded otherwise. Our plane-wave PAW DFT code relaxed each charge at fixed volume and spin, first in r²SCAN (500 eV) from distorted starts and from the neighbouring charges' structures, and then in HSE06 (450 eV) from the best of those, at Γ. Spin–orbit coupling and zero-point motion are left out. Charged cells have Kumagai and Oba's correction, and vertical levels that of Gake et al., both in our own code, with the film's dielectric constants from perturbation theory in r²SCAN, at Γ in one to three of its cells.", "known_error": "In our tests, mostly on vacancies, H and main-group guests in oxides and nitrides, a site's thermodynamic level in HSE06 moved by 0.05 eV in VASP at the same structures (root mean square), by 0.2 in a cell four times as large, and by 0.2 with 60% more starts, which moved a mean of six sites by 0.1. Most hardly moved, and a few by 1 eV or more. Those starts moved HSE06's vertical levels by 0.4 eV, and formation energies in both HSE06 and r²SCAN by 0.2, apart from two sites in Si₃N₄. Where we compared them, HSE06's gaps of such cells lay from about 1.5 eV under measured ones (SiO₂ and AlN) to about 1 over (Nb₂O₅), so whether a level near an edge is in a real film's gap isn't settled.", "check_against_measurements": "We found no measured level of an identified defect in an amorphous nitride. In HSE06, eleven vertical levels in amorphous oxides were 0.9 eV from measured absorption, photoemission and detrapping energies (root mean square), which misses our bar of 0.6, though an absorption also has the attraction that these leave out. The error in a change was 1.2 eV, against 2.1 for predicting none. HSE06's thermodynamic levels in two silicate glasses failed against redox potentials in melts: under 80% of pairs were in order, and changes were worse than predicting none. A melt compensates each charge and these cells don't, and the errors follow the defect's charge, by about 1 eV for each unit.", "definitions": "A level is the Fermi level at which two relaxed charges are equal in energy, whatever barrier lies between them. A vertical level keeps the atoms of its first charge, and has no attraction between electron and hole. Each method's edges are its own highest filled and lowest empty levels of the same cell with nothing added. They can be tail states, and they and the film's own traps can lie on the miscoordinated atoms that a fast quench leaves. U is the level at which a charge gains an electron less that at which it loses one. It is given only at sites where every carrier is on or beside the defect, and the spin on the Sn changes in both steps with no bond between anions made or broken, so its mean needn't be the difference of the mean levels. A carrier counts as spread if under about half of it lies in a sphere of 15 atoms' volume. So small a cell can't hold a shallow, hydrogen-like state. A state with no unpaired electron is spin-restricted. Each method has its own state of each charge, which is the lowest that it found, except that one with a spread carrier has to be 0.7 eV lower to count, and one with a carrier trapped elsewhere 0.5 eV. Charges that weren't tried can be lower, as the film itself can trap further carriers. A bond is any contact within 0.45 Å of the covalent radii's sum that no third atom bridges at over 80°. Formation energies have the Fermi level at the method's own valence edge, and exchange atoms with grey Sn and Si. They leave out what the glass itself gained, where undoing the defect shows a gain. If the Sn held all the change, its formal valence would be the charge plus 4.", "charges_tried": ["+1", "0", "−1", "−2"], "sites": 6, "levels": [{"charges": "+1/0", "above_valence_edge_in_hse06_ev": {"mean": 0.37, "standard_deviation": 0.21, "sites": 6}, "below_conduction_edge_in_hse06_ev": {"mean": 3.84, "standard_deviation": 0.36, "sites": 6}, "above_valence_edge_by_site_in_hse06_ev": [0.23, 0.13, 0.66, 0.6, 0.33, 0.28], "above_valence_edge_where_all_carriers_are_on_or_beside_the_defect_in_hse06_ev": {"mean": 0.13, "sites": 1}, "above_valence_edge_in_r2scan_ev": {"mean": -0.12, "standard_deviation": 0.18, "sites": 6}, "notes_on_hse06": ["At 5 of the 6 sites a carrier lies mainly on the film's atoms beyond the defect's first neighbours at charge +1, in a trap that the film has anyway or that the defect made.", "At 1 of the 6 sites the spin changes on the atoms beside the Sn, and hardly on the Sn itself."]}, {"charges": "0/−1", "above_valence_edge_in_hse06_ev": {"mean": 2.75, "standard_deviation": 0.21, "sites": 6}, "below_conduction_edge_in_hse06_ev": {"mean": 1.45, "standard_deviation": 0.33, "sites": 6}, "above_valence_edge_by_site_in_hse06_ev": [3.03, 2.56, 2.65, 2.57, 2.72, 3.01], "above_valence_edge_where_all_carriers_are_on_or_beside_the_defect_in_hse06_ev": {"mean": 2.62, "standard_deviation": 0.07, "sites": 4}, "above_valence_edge_in_r2scan_ev": {"mean": 2.03, "standard_deviation": 0.16, "sites": 6}, "notes_on_hse06": ["At 2 of the 6 sites a carrier lies mainly on the film's atoms beyond the defect's first neighbours at charge −1, in a trap that the film has anyway or that the defect made."]}, {"charges": "−1/−2", "above_valence_edge_in_hse06_ev": {"mean": 2.43, "standard_deviation": 0.6, "sites": 6}, "below_conduction_edge_in_hse06_ev": {"mean": 1.78, "standard_deviation": 0.56, "sites": 6}, "above_valence_edge_by_site_in_hse06_ev": [2.98, 2.93, 2.03, 1.62, 2.05, 2.95], "above_valence_edge_where_all_carriers_are_on_or_beside_the_defect_in_hse06_ev": {"mean": 2.16, "standard_deviation": 0.55, "sites": 4}, "above_valence_edge_in_r2scan_ev": {"mean": 1.81, "standard_deviation": 0.57, "sites": 6}, "notes_on_hse06": ["At 1 of the 6 sites a carrier lies mainly on the film's atoms beyond the defect's first neighbours at charge −1 and −2, in a trap that the film has anyway or that the defect made.", "At 1 of the 6 sites a carrier lies mainly on the film's atoms beyond the defect's first neighbours at charge −1, in a trap that the film has anyway or that the defect made."]}, {"charges": "0/−2", "above_valence_edge_in_hse06_ev": {"mean": 2.59, "standard_deviation": 0.37, "sites": 6}, "below_conduction_edge_in_hse06_ev": {"mean": 1.62, "standard_deviation": 0.39, "sites": 6}, "above_valence_edge_by_site_in_hse06_ev": [3.01, 2.74, 2.34, 2.09, 2.38, 2.98], "above_valence_edge_where_all_carriers_are_on_or_beside_the_defect_in_hse06_ev": {"mean": 2.51, "standard_deviation": 0.35, "sites": 5}, "above_valence_edge_in_r2scan_ev": {"mean": 1.92, "standard_deviation": 0.34, "sites": 6}, "notes_on_hse06": ["At 1 of the 6 sites a carrier lies mainly on the film's atoms beyond the defect's first neighbours at charge −2, in a trap that the film has anyway or that the defect made."]}], "vertical_levels": [{"from_charge": "+1", "to_charge": "0", "above_valence_edge_in_hse06_ev": {"mean": 0.97, "sites": 1}, "below_conduction_edge_in_hse06_ev": {"mean": 3.5, "sites": 1}, "above_valence_edge_by_site_in_hse06_ev": [null, 0.97, null, null, null, null], "notes_on_hse06": ["At 5 of the 6 sites there is no value, as a carrier lay away from the defect, the orbital nearest the gap wasn't the defect's, the changed state wasn't found on it, or a calculation failed. The mean leaves such sites out."]}, {"from_charge": "0", "to_charge": "−1", "above_valence_edge_in_hse06_ev": {"mean": 3.94, "standard_deviation": 0.45, "sites": 3}, "below_conduction_edge_in_hse06_ev": {"mean": 0.31, "standard_deviation": 0.27, "sites": 3}, "above_valence_edge_by_site_in_hse06_ev": [null, 4.46, 3.63, null, 3.74, null], "notes_on_hse06": ["At 3 of the 6 sites there is no value, as a carrier lay away from the defect, the orbital nearest the gap wasn't the defect's, the changed state wasn't found on it, or a calculation failed. The mean leaves such sites out."]}, {"from_charge": "−1", "to_charge": "0", "above_valence_edge_in_hse06_ev": {"mean": 1.35, "standard_deviation": 0.43, "sites": 4}, "below_conduction_edge_in_hse06_ev": {"mean": 2.87, "standard_deviation": 0.43, "sites": 4}, "above_valence_edge_by_site_in_hse06_ev": [null, 1.5, 1.62, 0.71, 1.59, null], "notes_on_hse06": ["At 2 of the 6 sites there is no value, as a carrier lay away from the defect, the orbital nearest the gap wasn't the defect's, the changed state wasn't found on it, or a calculation failed. The mean leaves such sites out."]}, {"from_charge": "−1", "to_charge": "−2", "above_valence_edge_in_hse06_ev": {"mean": 3.59, "standard_deviation": 0.4, "sites": 4}, "below_conduction_edge_in_hse06_ev": {"mean": 0.63, "standard_deviation": 0.39, "sites": 4}, "above_valence_edge_by_site_in_hse06_ev": [null, 3.77, 3.77, 2.99, 3.84, null], "notes_on_hse06": ["At 2 of the 6 sites there is no value, as a carrier lay away from the defect, the orbital nearest the gap wasn't the defect's, the changed state wasn't found on it, or a calculation failed. The mean leaves such sites out."]}, {"from_charge": "−2", "to_charge": "−1", "above_valence_edge_in_hse06_ev": {"mean": 1.12, "standard_deviation": 0.64, "sites": 5}, "below_conduction_edge_in_hse06_ev": {"mean": 3.05, "standard_deviation": 0.52, "sites": 5}, "above_valence_edge_by_site_in_hse06_ev": [null, 2.19, 1.06, 0.48, 0.79, 1.07], "notes_on_hse06": ["At 1 of the 6 sites there is no value, as a carrier lay away from the defect, the orbital nearest the gap wasn't the defect's, the changed state wasn't found on it, or a calculation failed. The mean leaves such sites out."]}], "u_by_charge_in_hse06_ev": {"−1": {"mean": -0.47, "standard_deviation": 0.58, "sites": 4}}, "states_in_hse06": [{"charge": "+1", "sites_by_where_its_carriers_lie": {"some trapped elsewhere in the film": 5, "on or beside the defect": 1}, "sites_where_it_is_the_lowest_of_the_charges_tried_somewhere_in_the_gap": 6, "sites_by_unpaired_electrons": {"1": 6}, "sites_by_element_with_most_spin": {"N": 6}, "the_guests_spin_and_bonds_are_of": "the 1 of these sites with no carrier elsewhere", "spin_on_the_added_Sn_where_the_state_has_unpaired_electrons": {"mean": -0.01, "sites": 1}, "bonds_of_the_added_Sn": {"N": {"mean_number": 5.0, "mean_length_angstrom": 2.09}}, "formation_energy_in_r2scan_ev": {"mean": 4.3, "standard_deviation": 0.48, "sites": 6}}, {"charge": "0", "sites_where_it_is_the_lowest_of_the_charges_tried_somewhere_in_the_gap": 6, "sites_by_unpaired_electrons": {"0": 6}, "bonds_of_the_added_Sn": {"N": {"mean_number": 4.5, "mean_length_angstrom": 2.06}}, "formation_energy_in_r2scan_ev": {"mean": 4.18, "standard_deviation": 0.46, "sites": 6}}, {"charge": "−1", "sites_by_where_its_carriers_lie": {"on or beside the defect": 4, "some trapped elsewhere in the film": 2}, "sites_where_it_is_the_lowest_of_the_charges_tried_somewhere_in_the_gap": 1, "sites_by_unpaired_electrons": {"1": 6}, "sites_by_element_with_most_spin": {"Sn": 4, "Si": 2}, "the_guests_spin_and_bonds_are_of": "the 4 of these sites with no carrier elsewhere", "spin_on_the_added_Sn_where_the_state_has_unpaired_electrons": {"mean": 0.38, "standard_deviation": 0.04, "sites": 4}, "bonds_of_the_added_Sn": {"N": {"mean_number": 4.0, "mean_length_angstrom": 2.15}}, "formation_energy_in_r2scan_ev": {"mean": 6.21, "standard_deviation": 0.53, "sites": 6}}, {"charge": "−2", "sites_by_where_its_carriers_lie": {"on or beside the defect": 5, "some trapped elsewhere in the film": 1}, "sites_where_it_is_the_lowest_of_the_charges_tried_somewhere_in_the_gap": 6, "sites_by_unpaired_electrons": {"0": 6}, "the_guests_spin_and_bonds_are_of": "the 5 of these sites with no carrier elsewhere", "bonds_of_the_added_Sn": {"N": {"mean_number": 3.4, "mean_length_angstrom": 2.15}, "Si": {"mean_number": 0.6, "mean_length_angstrom": 2.71}}, "formation_energy_in_r2scan_ev": {"mean": 8.02, "standard_deviation": 0.75, "sites": 6}}], "film": {"cells": 6, "atoms_in_a_cell": {"N": 64, "Si": 48}, "atoms_of_all_its_cells_by_number_of_bonds_in_r2scan": {"N": {"2": 9, "3": 355, "4": 20}, "Si": {"4": 277, "5": 11}}, "density_in_r2scan_rvv10_g_per_cm3": 3.07, "static_dielectric_constant_in_r2scan": 8.51, "electronic_dielectric_constant_in_r2scan": 4.21, "gap_in_hse06_ev": 4.21, "gap_in_r2scan_ev": 3.29, "cells_found_to_trap_one_hole_stably_with_nothing_added_in_hse06": "6 of 6", "level_of_that_hole_above_valence_edge_in_hse06_ev": {"mean": 0.37, "standard_deviation": 0.08, "sites": 6}, "cells_found_to_trap_one_electron_stably_with_nothing_added_in_hse06": "6 of 6", "level_of_that_electron_above_valence_edge_in_hse06_ev": {"mean": 3.05, "standard_deviation": 0.23, "sites": 6}}, "run_times": ["a batch of r²SCAN relaxations in our DFT code, 108 runs (112 atoms): 10 to 476 s each on 16 vCPUs (AMD EPYC, Intel Xeon).", "a batch of HSE06 relaxations in our DFT code, 39 runs (112 atoms): 22 to 400 s each on 16 vCPUs (AMD EPYC).", "a batch of HSE06 single points in our DFT code, 5 runs (112 atoms): 45 to 172 s each on 16 vCPUs (AMD EPYC)."]}